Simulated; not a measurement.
{"formula": "TaPtGa", "space_group": "P6_3/mmc", "property": "electric field gradients and quadrupole couplings", "method": {"name": "r²SCAN", "program": "dft", "known_error": "These runs use's own PAW data, which differ from the ground state's."}, "notes": ["The gradients are for atoms at rest. Vzz is the tensor's principal value of largest size. A coupling is the size of eQVzz/h, for the isotope's tabulated quadrupole moment Q (Stone, IAEA, INDC(NDS)-0833, 2021).", "Spin–orbit coupling is left out, which can move the gradients at and beside Ta and Pt. In our tests it moved some heavy elements' by next to nothing, and Bi's in Bi₂Se₃ by over half.", "We haven't compared a gradient at Pt with measurement, so the known error doesn't cover it."], "caution": "Some of these results are doubtful; see the notes after them.", "structure": {"cell": {"a": 4.396, "c": 5.637}, "sites": [["Ta", "2a", 0, 0, 0], ["Pt", "2c", "1/3", "2/3", 0.25], ["Ga", "2d", "1/3", "2/3", 0.75]], "relaxed_in": "r²SCAN", "starting_structure": "a calculated one from the Alexandria database"}, "values": {"sites": {"Ta": {"Vzz_1e21_V_per_m2": -34.1, "asymmetry": 0.0, "isotope": "181Ta", "quadrupole_coupling_size_MHz": 2611, "highest_NQR_line_MHz": 560}, "Pt": {"Vzz_1e21_V_per_m2": 10.6, "asymmetry": 0.0, "Vzz_axis": "along c (towards a neighbouring Ga)"}, "Ga": {"Vzz_1e21_V_per_m2": 8.31, "asymmetry": 0.0, "isotope": "69Ga", "quadrupole_coupling_size_MHz": 34.3, "highest_NQR_line_MHz": 17.2}}}, "ground_state": {"method": "r²SCAN", "program": "dft", "energy_above_hull_meV_per_atom": 131, "magnetic_order": "none"}, "notes_on_the_results": {"notes": ["By Löwdin's projections in the DFT code, Pt's d orbitals hold 8.87 electrons, and dxy + dx²−y² − (dxz + dyz)/2 − dz² is −0.11, with z along the axis of Vzz. These counts move charge from anions to cations, so they compare only between sites with like neighbours, and to about 0.03 electron. A positive imbalance makes Vzz more positive, but uneven p orbitals, which aren't counted, often outweigh it.", "The gradient at Pt is what is left of large parts that cancel.", "At Ta and Ga, a coarser mesh of k-points may change the gradient by up to a quarter, or by 0.04 × 10²¹ V/m² where it is small.", "The remaining notes are on the crystal's structure and ground state.", "The crystal lies 131 meV per atom above another structure of this formula, one from OQMD in space group F-43m."]}, "run_times": {"this_property": ["r²SCAN single point with electric field gradients (6 atoms, 5,415 k-points): 27 s on 4 vCPUs (Intel Xeon).", "r²SCAN single point with electric field gradients on a coarser k-mesh as a check (6 atoms, 2,475 k-points): 13 s on 4 vCPUs (Intel Xeon).", "r²SCAN single point (6 atoms, 1,089 k-points): 15 s on 4 vCPUs (Intel Xeon).", "Together these used 3.7 vCPU-minutes."]}}